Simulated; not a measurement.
{"formula": "Ge(SO4)2·2H2O", "space_group": "P2_1/c", "property": "electric field gradients and quadrupole couplings", "method": {"name": "r²SCAN+rVV10", "program": "dft", "known_error": "In our tests on 74 crystals, 83 quadrupole couplings of various elements lay typically 10% from the measured ones, and within 25% four times in five, though small ones can be far off."}, "notes": ["The gradients are for atoms at rest. Vzz is the tensor's principal value of largest size. A coupling is the size of eQVzz/h, for the isotope's tabulated quadrupole moment Q (Stone, IAEA, INDC(NDS)-0833, 2021). A site's number counts its element's sites in the structure's order.", "Our tests had no ²H. Where water or a CH₃, NH₃ or NH₄ group turns, a measured coupling is an average, and can be far smaller.", "The remaining notes are on the crystal's structure and ground state.", "The gap in r²SCAN+rVV10 is typically 20 to 30% too narrow, by our tests."], "caution": "Some of these results are doubtful; see the notes after them.", "values": {"sites": {"Ge": {"Vzz_1e21_V_per_m2": 2.68, "asymmetry": 0.81, "isotope": "73Ge", "quadrupole_coupling_size_MHz": 12.7, "highest_NQR_line_MHz": 2.0}, "H1": {"Vzz_1e21_V_per_m2": 2.63, "asymmetry": 0.18, "isotope": "2H", "quadrupole_coupling_size_MHz": 0.182, "highest_NQR_line_MHz": 0.144}, "H2": {"Vzz_1e21_V_per_m2": 2.59, "asymmetry": 0.2, "isotope": "2H", "quadrupole_coupling_size_MHz": 0.179, "highest_NQR_line_MHz": 0.143}, "S": {"Vzz_1e21_V_per_m2": -4.96, "asymmetry": 0.53, "isotope": "33S", "quadrupole_coupling_size_MHz": 8.32, "highest_NQR_line_MHz": 4.35}, "O1": {"Vzz_1e21_V_per_m2": 16.0, "asymmetry": 0.37, "Vzz_axis": "towards a neighbouring S", "isotope": "17O", "quadrupole_coupling_size_MHz": 9.9, "highest_NQR_line_MHz": 2.9}, "O2": {"Vzz_1e21_V_per_m2": 15.7, "asymmetry": 0.4, "Vzz_axis": "at 13° to its shortest bond (to S)", "isotope": "17O", "quadrupole_coupling_size_MHz": 9.7, "highest_NQR_line_MHz": 2.83}, "O3": {"Vzz_1e21_V_per_m2": -15.1, "asymmetry": 0.13, "Vzz_axis": "at 79° to the line to its nearest atom, an H", "isotope": "17O", "quadrupole_coupling_size_MHz": 9.35, "highest_NQR_line_MHz": 2.8}, "O4": {"Vzz_1e21_V_per_m2": 13.1, "asymmetry": 0.12, "Vzz_axis": "towards a neighbouring S", "isotope": "17O", "quadrupole_coupling_size_MHz": 8.14, "highest_NQR_line_MHz": 2.43}, "O5": {"Vzz_1e21_V_per_m2": 12.9, "asymmetry": 0.03, "Vzz_axis": "towards a neighbouring S", "isotope": "17O", "quadrupole_coupling_size_MHz": 7.98, "highest_NQR_line_MHz": 2.39}}}, "structure": {"cell": {"a": 6.815, "b": 5.389, "c": 9.255, "beta": 107.67}, "sites": [["Ge", "2a", 0, 0, 0], ["H", "4e", 0.2433, 0.162, 0.4644], ["H", "4e", 0.3673, 0.1426, 0.0943], ["S", "4e", 0.2466, 0.7323, 0.2951], ["O", "4e", 0.0553, 0.646, 0.3317], ["O", "4e", 0.1668, 0.7424, 0.6221], ["O", "4e", 0.2279, 0.214, 0.0412], ["O", "4e", 0.3169, 0.5309, 0.8639], ["O", "4e", 0.4023, 0.5409, 0.3289]], "relaxed_in": "r²SCAN+rVV10", "starting_structure": "a guess, made by putting other elements into another crystal's structure, and relaxing or resizing it with learned potentials"}, "ground_state": {"method": "r²SCAN+rVV10", "program": "dft", "energy_above_hull_meV_per_atom": 0, "magnetic_order": "none"}, "notes_on_the_results": {"notes": ["By Löwdin's projections, O1's p orbital along the axis of Vzz holds 1.41 electrons, and the two across it 1.81 each on average; O2's p orbital along the axis of Vzz holds 1.41 electrons, and the two across it 1.80 each on average; O3's p orbital along the axis of Vzz holds 1.93 electrons, and the two across it 1.54 each on average. These counts move charge from anions to cations, so they compare only between sites with like neighbours, and to about 0.03 electron. In our tests such counts followed large changes of a gradient, but not always those of about 10%.", "Where the asymmetry is near 1, Vzz's sign and axis say little."]}, "run_times": {"this_property": ["r²SCAN+rVV10 single point with electric field gradients (34 atoms, 120 k-points): 8 s on 16 vCPUs (AMD EPYC).", "r²SCAN+rVV10 single point (34 atoms, 120 k-points): 29 s on 16 vCPUs (Intel Xeon).", "Together these used 9.9 vCPU-minutes."]}}